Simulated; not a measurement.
{"formula": "CaSnSiO5", "space_group": "C2/c", "property": "the elastic constants, and the bulk, shear and Young's moduli, in a hybrid", "method": {"name": "small strains in a hybrid, starting from the crystal as relaxed in HSEsol", "program": "dft", "run_in": "HSEsol", "in_general": "The crystal is strained slightly along each independent direction, in the hybrid that relaxed it and its own magnetic order. Each cell's atoms are relaxed on a coarse k-mesh, and r²SCAN's change of stress on a fine one corrects for that, except in a magnetic or correlated insulator, or where a strain nearly closes r²SCAN's gap. The moduli are Hill's means at 0 K. The DFT code relaxes the crystal and each strained cell's atoms, and gives the stresses. Our own scripts combine them and fit the constants."}, "values": {"bulk_modulus_in_GPa": null, "shear_modulus_in_GPa": null, "Young's_modulus_in_GPa": null}, "structure": {"cell": {"a": 6.646, "b": 8.835, "c": 7.131, "beta": 113.52}, "sites": [["Ca", "4e", 0, 0.3368, 0.25], ["Sn", "4a", 0, 0, 0], ["Si", "4e", 0, 0.6814, 0.25], ["O", "4e", 0, 0.0873, 0.25], ["O", "8f", 0.1094, 0.2127, 0.6278], ["O", "8f", 0.1756, 0.4337, 0.9123]], "relaxed_in": "HSEsol", "starting_structure": "a measured one from the Crystallography Open Database"}, "notes_on_the_results": {"notes": ["There are no elastic constants in HSEsol. The strained cells are first relaxed in r²SCAN, from HSEsol's structure. There a strain of about 1% moves atoms by up to 0.21 Å, too far for the stresses to be taken as linear in it. So in that functional, and at that lattice, the crystal is very soft along that motion, or unstable. Atoms of the site Ca move furthest, one of them roughly along c, under the strain ε₅ = −1.5%, ε₆ = +1.5% (x along a and y in the plane of a and b)."]}, "run_times": {"this_calculation": ["r²SCAN relaxation in a fixed cell for the elastic constants, 9 runs (16 atoms, 96 k-points): from 10 s (5 steps) to 63 s (7 steps) on 16 vCPUs, summing to 3.6 min."]}}